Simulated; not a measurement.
{"subject": "Diffusion of one Rh adatom on bare α-quartz SiO₂(0001), closed by siloxane bridges", "series": ["Adatoms on bare α-quartz SiO₂(0001), closed by siloxane bridges, in which the adatom changes", "Rh adatoms on bare faces of compounds and semiconductors, in which the substrate changes"], "substrate": "The cell has H₁₄O₇₇Si₃₅ and one adatom, in 12.88 × 12.88 Å at 120°, and is 23.4 Å high. The slab was cut from the bulk crystal, with five planes of Si. Its lowest layers are held at the bulk's places, and their cut bonds are capped with OH. Its top was annealed with the learned potential PET-MAD-S 1.6, and r²SCAN+rVV10 then chose among several forms. Its lattice constants are r²SCAN+rVV10's. Its highest filled level lies at its back. The clean slab was relaxed in each semilocal method, also from one random shake, which found nothing lower by over 0.02 eV.", "method": {"r²SCAN+rVV10": "Plane-wave PAW in the DFT code, with a cutoff of 570 eV (the middle of a smooth one), 2 × 2 k-points centred on Γ, Gaussian smearing of 0.01 eV extrapolated to zero, and a dipole correction. Spin is collinear, with a free moment. Each site and saddle is converged to 0.03 eV/Å on DFT's own forces, and each saddle's DFT curvature along its path is negative or nearly zero, unless a doubt says otherwise. Forces had an SCF tolerance of 1e-6 eV an atom, which is looser than the default. Each energy had the default, and the program's search for lower electronic states.", "rev-vdW-DF2": "Converged in the same way in the same cell, with a cutoff of 510 eV. r²SCAN+rVV10's points didn't give its barriers, so it had a search of its own, from those paths.", "PBEsol": "Converged in the same way in the same cell, with a cutoff of 510 eV. r²SCAN+rVV10's points didn't give its barriers, so it had a search of its own, from those paths.", "HSE06+D3(BJ)": "Single points on r²SCAN+rVV10's structures, at 510 eV, with the search for lower electronic states. D3 has its published weights, under which its coefficients can jump along a path, so the barriers are HSE06's without it. Only each route's highest saddle was repeated.", "search": "The learned potential PET-MAD-S v1.6.0 and then PET-OMat-S v1.0.0, corrected to this case's 278 r²SCAN+rVV10 points, proposed the structures. From 18 unlike places it found 17 sites and traced 21 paths between sites. Exchange with the surface's atoms isn't covered. Every energy here is DFT's, but which sites a saddle joins, and the stability of each point in other directions, rest on that corrected potential. Routes that stop at a minimum beneath the surface weren't sought.", "left_out": "The energies have no zero-point or thermal part, and no spin–orbit coupling. The cell is neutral, and the surface has no defects but those named."}, "known_errors": ["Against 87 measured barriers on flat faces, mostly of metals, r²SCAN+rVV10's median error is 26% (0.08 eV), more often too high than too low, which misses our mark of 20%. Between cases that share an adatom or a substrate and differ by over 0.1 eV, it has the right order in 169 of 186 pairs, with a mean error of 47% of the mean difference. The measurements have errors too, and those of different laboratories sometimes differ severalfold. Only 9 of them aren't on metals (Ge(001), Si(001), TiO2(110), graphene), and there the median error is 31% (0.09 eV), or 26% in PBEsol.", "Against 26 measured adsorption energies of metal atoms, nearly all on metals, r²SCAN+rVV10's median error is 26% (0.53 eV; always guessing the measured median gives 15%), and it binds too strongly in 21. That misses our mark of 10%.", "A harder search from other starts, begun on another potential, was made for 19 random cases of this sort (4 slower ones, on the less symmetric faces above all, had not ended, and may do worse). It changed 1 of 18 barriers by over 0.03 eV (+0.12 eV), and 3 more had a value in only one of the searches. Rearranged structures are only met by chance, and it met one over 0.1 eV below the usual search's lowest in 4 of those cases. In one its lowest site was 0.1 eV (3%) lower.", "Thicker or wider slabs of this sort weren't tried with an adatom."], "meanings": "An adsorption energy is from the clean slab and the free atom, and is negative where the atom binds. A barrier for hopping is the highest saddle on the lowest route that was found from the adatom's lowest site to a copy of it, less that site's energy. A structure counts as rearranged, and not as a site, if an atom of the slab has left its place, or if the adatom lies over 2 Å below where it would touch the slab from above (by covalent radii).", "doubts": ["Some of these results are doubtful; see the notes after them."], "energies_eV": {"barrier for hopping, in the easiest direction": {"PBEsol": 0.736}, "barrier for hopping, in any other direction": {"PBEsol": 0.807}, "adsorption energy": {"PBEsol": -1.317}}, "not_found": ["The barrier for hopping in the easiest direction isn't given in r²SCAN+rVV10, as a further search has found a lower site in it.", "The barrier for hopping in the easiest direction isn't given in rev-vdW-DF2, as a further search has found a lower site in it.", "The barrier for hopping in the easiest direction isn't given in HSE06, as a further search has found a lower site in r²SCAN+rVV10.", "The barrier for hopping in any other direction isn't given in r²SCAN+rVV10, as a further search has found a lower site in it.", "The barrier for hopping in any other direction isn't given in rev-vdW-DF2, as a further search has found a lower site in it.", "The barrier for hopping in any other direction isn't given in HSE06, as a further search has found a lower site in r²SCAN+rVV10.", "The adsorption energy isn't given in r²SCAN+rVV10, as a further search has found a lower site in it.", "The adsorption energy isn't given in rev-vdW-DF2, as a further search has found a lower site in it.", "The adsorption energy isn't given in HSE06+D3(BJ), as a further search has found a lower site in r²SCAN+rVV10."], "sites_and_saddles_in_r²SCAN+rVV10": {"lowest site": {"nearest_neighbours_A": "1 O at 2.67, 1 O at 2.70, 1 O at 2.77, 1 O at 3.51, 1 O at 3.57, 1 O at 3.68, 1 Si at 3.74, 1 Si at 3.75, 2 Si at 3.76, 1 Si at 3.77, 1 Si at 3.79", "height_over_the_clean_slab's_outermost_atom_A": 1.86, "most_displaced_atom_of_the_slab": "O, by 0.01 Å", "adatom's_Bader_charge_e": 0.05, "adatom's_Hirshfeld_moment_muB": 2.77, "cell's_moment_muB": 3.0, "highest_filled_and_lowest_empty_level_at_the_sampled_k_points_from_the_vacuum_eV": {"r²SCAN+rVV10": [-4.27, -3.2], "HSE06+D3(BJ)": [-4.21, -2.58]}, "atoms_around_the_adatom_A": "Rh 0.00 0.00 0.00; O 0.37 -1.87 -1.87; O 1.43 1.21 -1.95; O -1.73 0.59 -2.08; O -0.54 2.92 -1.87; O -2.24 -1.98 -1.95; O 2.86 -1.00 -2.09; Si 0.91 2.64 -2.49; Si -0.90 -2.64 -2.51; Si -2.77 -0.56 -2.48; Si -1.81 2.15 -2.50; Si 1.84 -2.16 -2.49; Si 2.79 0.56 -2.50"}, "saddle of the hop in the easiest direction, whose barrier isn't given": {"nearest_neighbours_A": "1 O at 2.27, 1 Si at 3.05", "height_over_the_clean_slab's_outermost_atom_A": 1.86, "most_displaced_atom_of_the_slab": "O, by 0.09 Å", "adatom's_Bader_charge_e": 0.06, "adatom's_Hirshfeld_moment_muB": 1.05, "cell's_moment_muB": 1.0, "highest_filled_and_lowest_empty_level_at_the_sampled_k_points_from_the_vacuum_eV": {"r²SCAN+rVV10": [-3.76, -2.81], "HSE06+D3(BJ)": [-4.0, -2.35]}, "adatom's_rough_share_of_the_motion_along_the_path": 0.97, "atoms_around_the_adatom_A": "Rh 0.00 0.00 0.00; O -0.60 0.51 -2.13; Si -1.67 -0.66 -2.47; O 1.46 -1.95 -1.87; O -1.17 -2.12 -1.99; Si -0.70 2.08 -2.51; O 2.54 1.13 -1.94; O 0.57 2.85 -1.88; O -3.12 -0.35 -1.85; Si 0.20 -2.73 -2.52; O -2.05 2.71 -1.94; Si 2.03 2.55 -2.50"}, "saddle of the hop in another direction, whose barrier isn't given": {"nearest_neighbours_A": "1 O at 2.20, 1 Si at 2.85, 1 Si at 3.16", "height_over_the_clean_slab's_outermost_atom_A": 2.01, "most_displaced_atom_of_the_slab": "O, by 0.11 Å", "adatom's_Bader_charge_e": 0.07, "adatom's_Hirshfeld_moment_muB": 1.06, "cell's_moment_muB": 1.0, "highest_filled_and_lowest_empty_level_at_the_sampled_k_points_from_the_vacuum_eV": {"r²SCAN+rVV10": [-3.92, -2.87], "HSE06+D3(BJ)": [-4.24, -2.41]}, "adatom's_rough_share_of_the_motion_along_the_path": 0.68, "atoms_around_the_adatom_A": "Rh 0.00 0.00 0.00; O -0.08 -0.43 -2.16; Si -0.59 1.07 -2.57; Si 1.31 -1.05 -2.67; O 0.49 2.21 -2.26; O -2.07 1.36 -2.02; O 2.56 -0.26 -2.03; O 1.41 -2.60 -2.27; O -3.22 -0.97 -2.23; O -1.09 -3.45 -2.01"}, "other site 1": {"energy_over_the_lowest_site_eV": 0.121, "nearest_neighbours_A": "1 O at 2.13, 1 O at 2.38, 1 Si at 2.43", "height_over_the_clean_slab's_outermost_atom_A": 1.41, "most_displaced_atom_of_the_slab": "O, by 0.49 Å", "adatom's_Bader_charge_e": 0.12, "adatom's_Hirshfeld_moment_muB": 1.04, "cell's_moment_muB": 1.0, "highest_filled_and_lowest_empty_level_at_the_sampled_k_points_from_the_vacuum_eV": {"r²SCAN+rVV10": [-4.53, -3.04]}, "atoms_around_the_adatom_A": "Rh 0.00 0.00 0.00; O -0.95 -1.21 -1.47; O 0.34 1.78 -1.55; Si 0.67 -1.35 -1.91; O 1.98 -0.34 -2.04; Si 1.73 1.23 -2.20; O 1.18 -2.82 -1.43; O -2.95 1.22 -1.60; Si -2.17 -2.03 -2.13; Si -0.25 3.23 -2.03; O 2.93 2.04 -1.48; O 0.42 -1.53 -3.55; O -1.68 3.45 -1.34; O -3.52 -1.38 -1.56"}, "other site 2": {"energy_over_the_lowest_site_eV": 0.126, "nearest_neighbours_A": "1 O at 2.16, 1 Si at 2.45", "height_over_the_clean_slab's_outermost_atom_A": 1.7, "most_displaced_atom_of_the_slab": "O, by 0.19 Å", "adatom's_Bader_charge_e": 0.09, "adatom's_Hirshfeld_moment_muB": 1.04, "cell's_moment_muB": 1.0, "highest_filled_and_lowest_empty_level_at_the_sampled_k_points_from_the_vacuum_eV": {"r²SCAN+rVV10": [-4.35, -3.14]}, "atoms_around_the_adatom_A": "Rh 0.00 0.00 0.00; O 0.30 0.45 -2.09; Si -0.86 -0.74 -2.17; O -2.38 -0.40 -1.70; O -0.38 -2.27 -1.85; Si 0.14 2.03 -2.43; O -1.22 2.62 -1.83; O 2.24 -2.05 -1.72; O 1.39 2.81 -1.77; Si 1.00 -2.83 -2.40; O 3.35 1.07 -1.79; O -1.01 -0.79 -3.83"}, "other site 3": {"energy_over_the_lowest_site_eV": 0.155, "nearest_neighbours_A": "1 O at 2.33, 1 O at 2.40, 1 Si at 2.46", "height_over_the_clean_slab's_outermost_atom_A": 1.85, "most_displaced_atom_of_the_slab": "O, by 0.16 Å", "adatom's_Bader_charge_e": 0.06, "adatom's_Hirshfeld_moment_muB": 1.02, "cell's_moment_muB": 1.0, "highest_filled_and_lowest_empty_level_at_the_sampled_k_points_from_the_vacuum_eV": {"r²SCAN+rVV10": [-4.03, -2.89]}, "atoms_around_the_adatom_A": "Rh 0.00 0.00 0.00; O -1.24 0.08 -1.97; O 1.48 0.28 -1.86; Si 0.19 -0.60 -2.38; O 0.32 -2.19 -2.16; Si -1.72 1.53 -2.52; O -0.67 2.66 -2.10; Si 2.93 -0.05 -2.50; O 0.22 -0.41 -4.03; O -3.17 1.82 -1.88; O -2.21 -2.98 -1.87; O 3.43 -1.46 -1.91"}}, "in_the_other_searches": {"rev-vdW-DF2": {"lowest site": {"nearest_neighbours_A": "1 O at 2.15, 1 Si at 2.44", "size_of_the_adatom's_moment_muB": 0.99}, "saddle of the easiest hop": {"nearest_neighbours_A": "1 O at 2.13, 1 Si at 2.82", "size_of_the_adatom's_moment_muB": 1.02}}, "PBEsol": {"lowest site": {"nearest_neighbours_A": "2 O at 2.03, 1 Si at 2.36, 1 Si at 2.39", "size_of_the_adatom's_moment_muB": 0.77}, "saddle of the easiest hop": {"nearest_neighbours_A": "1 O at 2.21, 1 Si at 2.36", "size_of_the_adatom's_moment_muB": 0.96}}}, "clean_surface": {"band_edges_on_a_Γ_centred_3x3_mesh_from_the_vacuum_eV": {"r²SCAN+rVV10": [-8.75, -2.25], "HSE06+D3(BJ)": [-9.68, -1.99]}, "the_same_at_the_k_points_of_the_adatom's_runs,_which_can_miss_the_edges": {"r²SCAN+rVV10": [-8.75, -2.25], "HSE06+D3(BJ)": [-9.68, -1.99]}}, "free_atom": {"moment_muB": {"r²SCAN+rVV10": 3.0, "rev-vdW-DF2": 3.0, "PBEsol": 3.0, "HSE06+D3(BJ)": 3.0}}, "notes_on_the_results": {"doubts": ["The search in r²SCAN+rVV10 and PBEsol ended with a site or path that DFT hadn't converged and that might change a barrier.", "The search met a structure in which the atom has gone beneath the surface, or displaced or reacted with its atoms, and which is 0.24 eV lower in PBEsol. So any barriers are those of a metastable adatom, and the barrier to that structure, which wasn't calculated, may be lower.", "In PBEsol a path between sites that is lower than the hop leads down into a rearranged structure, on the corrected potential. It wasn't counted as a hop, so the atom may well sink or react before it hops, and no rates are given.", "For the saddle of the hop in the easiest direction, the program warned in HSE06+D3(BJ) that D3's coefficients switch near this geometry, which affects the adsorption energy.", "In r²SCAN+rVV10 and HSE06+D3(BJ) the spin differs between a site and its saddle. The barrier assumes that it changes freely, and a crossing of the two states elsewhere on the path could lie higher.", "The methods give the adatom unlike spins at its lowest site, with 2.8 μB in r²SCAN+rVV10, 1.0 μB in rev-vdW-DF2, 0.8 μB in PBEsol and 2.8 μB in HSE06+D3(BJ)."]}, "run_times": ["r²SCAN+rVV10 relaxation of a clean slab (126 atoms): 133 s on 16 vCPUs (AMD EPYC).", "search for sites and paths on the learned potential PET-MAD-S v1.6.0 (127 atoms): 1,265 s on 16 vCPUs (AMD EPYC).", "r²SCAN+rVV10 single points that steer the search in the DFT code, 37 runs (127 atoms): 178 to 1,862 s each on 16 vCPUs (AMD EPYC, AMD EPYC 9755, AMD EPYC 9R45, Intel Xeon, Intel Xeon 6975P-C, Intel Xeon Platinum 8375C).", "search for sites and paths on the learned potential PET-OMat-S v1.0.0, corrected to the DFT points so far, 36 runs (127 atoms): 917 to 8,839 s each on 16 vCPUs (AMD EPYC, Intel Xeon).", "r²SCAN+rVV10 points that settle a minimum, and its search for lower states, in the DFT code, 7 runs (127 atoms): 483 to 1,932 s each on 16 vCPUs (AMD EPYC, Intel Xeon).", "r²SCAN+rVV10 points that settle a saddle, and its search for lower states, in the DFT code, 28 runs (127 atoms): 442 to 10,864 s each on 16 vCPUs (AMD EPYC, AMD EPYC 9755, Intel Xeon, Intel Xeon 6975P-C).", "r²SCAN+rVV10 single point of a clean slab, with the search for lower states, in the DFT code (126 atoms): 94 s on 16 vCPUs (AMD EPYC).", "r²SCAN+rVV10 states of a free atom in the DFT code (1 atoms): 56 s on 8 vCPUs (AMD EPYC).", "r²SCAN+rVV10 single point of a clean slab, for its band edges, in the DFT code (126 atoms): 9 s on one H200.", "r²SCAN+rVV10 single points for the adatom's vibrations in the DFT code, 3 runs (127 atoms): 610 to 724 s each on 16 vCPUs (AMD EPYC).", "rev-vdW-DF2 relaxation of a clean slab, 2 runs (126 atoms): 51 to 111 s each on 16 vCPUs (AMD EPYC).", "rev-vdW-DF2 single point of a clean slab, with the search for lower states, in the DFT code (126 atoms): 117 s on 16 vCPUs (AMD EPYC).", "rev-vdW-DF2 states of a free atom in the DFT code (1 atoms): 38 s on 8 vCPUs (AMD EPYC).", "rev-vdW-DF2 points that settle a minimum, and its search for lower states, in the DFT code, 10 runs (127 atoms): 202 to 929 s each on 16 vCPUs (AMD EPYC, AMD EPYC 9755, Intel Xeon, Intel Xeon 6975P-C).", "rev-vdW-DF2 points that settle a saddle, and its search for lower states, in the DFT code, 18 runs (127 atoms): 355 to 2,911 s each on 16 vCPUs (AMD EPYC, Intel Xeon, Intel Xeon 6975P-C, Intel Xeon Platinum 8259CL).", "rev-vdW-DF2 single points that steer the search in the DFT code, 17 runs (127 atoms): 118 to 540 s each on 16 vCPUs (AMD EPYC, AMD EPYC 9755, Intel Xeon, Intel Xeon 6975P-C).", "PBEsol relaxation of a clean slab, 2 runs (126 atoms): 35 to 86 s each on 16 vCPUs (AMD EPYC).", "PBEsol single point of a clean slab, with the search for lower states, in the DFT code (126 atoms): 106 s on 16 vCPUs (AMD EPYC).", "PBEsol states of a free atom in the DFT code (1 atoms): 18 s on 8 vCPUs (AMD EPYC).", "PBEsol points that settle a minimum, and its search for lower states, in the DFT code, 7 runs (127 atoms): 252 to 2,713 s each on 16 vCPUs (AMD EPYC, Intel Xeon, Intel Xeon 6975P-C).", "PBEsol points that settle a saddle, and its search for lower states, in the DFT code, 23 runs (127 atoms): 249 to 5,924 s each on 16 vCPUs (AMD EPYC, AMD EPYC 9755, Intel Xeon, Intel Xeon 6975P-C, Intel Xeon Platinum 8488C).", "PBEsol single points that steer the search in the DFT code, 15 runs (127 atoms): 112 to 358 s each on 16 vCPUs (AMD EPYC, AMD EPYC 9755, Intel Xeon, Intel Xeon 6975P-C).", "PBEsol points that settle a saddle, and its search for lower states, in the DFT code, 4 runs (127 atoms): 61 to 122 s each on one H100.", "PBEsol single points that steer the search in the DFT code (127 atoms): 34 s on one H100.", "HSE06+D3(BJ) single point of a clean slab, with the search for lower states, in the DFT code (126 atoms): 33 s on one H200.", "HSE06+D3(BJ) states of a free atom in the DFT code (1 atoms): 57 s on 8 vCPUs (AMD EPYC).", "HSE06+D3(BJ) single point of a clean slab, for its band edges, in the DFT code (126 atoms): 13 s on one H100.", "HSE06+D3(BJ) single points, with the search for lower states, in the DFT code (127 atoms): 4,304 s on 32 vCPUs (AMD EPYC)."]}